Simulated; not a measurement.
{"step": "cyclo[C(CH3)(SiI)CHCHCHCH]* → (MeCp)* + SiI*", "abbreviations": {"MeCp": "methylcyclopentadienyl, C6H7"}, "face": "ZrSi₂(021)", "about": "Part of a network of reactions for the thermal atomic layer deposition of ZrSi2 on itself. The slab was cut from the crystal at rev-vdW-DF2's lattice (a = 3.698, b = 14.789, c = 3.674 Å), and is 8.9 Å thick, with its lowest 56% of atoms held and Si outermost. In rev-vdW-DF2 it had the lowest surface energy, by only 2.8%, of 36 endings of 9 low-index faces that aren't polar, each in its smallest cell, at chemical potentials midway between those of the film's equilibria with its two neighbouring solids. In rev-vdW-DF2's tests of this slab with Cl, CO and an adatom, a finer k-mesh than the energies' moved an energy of adsorption by up to 0.02 eV (1.3%), a wider cell (where the site was the same) by 0.03 eV (2.3%), and more held layers by 0.10 eV (7.1%), where the percentages are of those energies' mean size. By rev-vdW-DF2's static energies this ending would take up more Si even at the film's Si-poor limit, so a lone fragment here binds to a face that would probably be partly covered.", "method": "Plane-wave PAW DFT in our DFT code. rev-vdW-DF2 made the structures and vibrations, from starts that learned potentials proposed, and r²SCAN+rVV10, optB88-vdW and RPBE are single points on those structures. optB88-vdW is close kin to rev-vdW-DF2, so their agreement shows little, and RPBE has no dispersion, so it binds large fragments too weakly. A star marks what is adsorbed. Each fragment is alone in its cell on a clean face, where a film that grows is crowded and rough. Energies are electronic, with no zero-point energy unless they say so. The slab is Zr18Si36, with its lowest 30 atoms held, in a cell of 0.92 nm² by 27.5 Å, with a dipole correction. Its k-mesh is 2×2 shifted for structures and 3×3 for energies, which are extrapolated from a Gaussian smearing of 0.2 eV. Each energy had a search for lower electronic states. rev-vdW-DF2's also tested for a magnet, and the other methods have spin only where it found one. Wavenumbers are with the slab held still, so by the reduced mass the stretch of a bond to one of its atoms is too low, by up to about half where that atom is much the lighter. Reactants and products are each at their lowest found, and apart, from runs that aren't among those timed here. Atoms count as bonded within 1.22 times the sum of their covalent radii plus 0.1 Å, and hollows of different stacking aren't told apart.", "search": "The learned potential PET-MAD began 18 scans and 40 guesses with the bonds half made, and refined the lowest, which it also tried at 24 other places. Another learned potential climbed from 32 copies of the lowest tops. DFT tried 4 of the lowest paths, and a lower one may exist. Moves between sites and conformers are taken to be faster than the step. One calculator jumped between all these structures, which is the likely cause of any warning on its trajectory's energy.", "known_errors": ["Against 15 barriers of small molecules on Ru, Rh, Ir and NiAl, derived from measurements (three are those of functionals that match molecular beams, one of them RPBE), the mean absolute error was 0.41 eV (46% of the mean size) in rev-vdW-DF2, 0.50 (55%) in r²SCAN+rVV10, 0.35 (39%) in optB88-vdW and 0.16 (18%) in RPBE. On average rev-vdW-DF2 put the 7 from the gas 0.56 eV (77%) too low, the 5 splittings on the surface 0.29 eV (31%) too low and the 3 recombinations 0.28 eV (22%) too high. In rev-vdW-DF2, 29 differences between them of over 0.2 eV (0.87 on average) were 58% off, and 86% had the right sign. So rev-vdW-DF2 missed our pass mark (0.2 eV and 25%, with differences under 50% off and 85% right in sign). RPBE met it. Trends between faces are barely tested. No measured case had a halogen, a precursor or a large ligand, or was on Mo or a silicide.", "A random 162 steps were searched again on PET-MAD alone, about three times as hard and from another seed. In rev-vdW-DF2 its top was over 0.1 eV lower (about 14% of a typical barrier) in 24, and that much higher in 11. Only 10 of the lower ones were converged saddles that lead to the products, and those were at most 0.5 eV lower.", "As a test of the program alone, VASP made r²SCAN+rVV10 single points on the same structures for 1099 steps of smaller fragments without spin. Its barriers differed from our DFT code's by a mean 0.004 eV (0.6% of their mean size), and by at most 0.03."], "outcome": "The top is a saddle that was converged on DFT's forces, with a negative curvature along its mode. DFT relaxations from its two sides gave the structures before and after it. Those could stop at 0.05 eV/Å, so either may be a shelf and no true minimum.", "top_above_the_reactants_eV": {"rev-vdW-DF2": 0.23, "r²SCAN+rVV10": 0.34, "optB88-vdW": 0.18, "RPBE": 0.17, "range": "0.17 eV, 74% of their mean size (0.16 eV without RPBE)"}, "reaction_energy_eV": {"rev-vdW-DF2": -0.77, "r²SCAN+rVV10": -0.8, "optB88-vdW": -0.77, "RPBE": -1.01, "range": "0.24 eV, 29% of their mean size (0.03 eV without RPBE)", "signs": "agree"}, "rates": {"about": "By transition-state theory, at kT/h over the highest in free energy of the top and the two sides, with no tunnelling, diffusion or count of equivalent paths. Where two fragments meet, a constant is per site, and is to be multiplied by both coverages. The adsorbate's atoms vibrate harmonically on a rigid slab, with imaginary modes and those under 50 cm⁻¹ raised to that, which understates the entropy of what is loosely bound.", "°C": [200, 300, 400], "forward": {"rev-vdW-DF2_zero_point_change_to_the_top_eV": -0.05, "rev-vdW-DF2_prefactor_over_the_top_at_300_°C_per_s": "6.2e+13", "log10_rate_constant_per_s": {"rev-vdW-DF2": [11.8, 12.2, 12.5], "r²SCAN+rVV10": [10.6, 11.2, 11.7], "optB88-vdW": [12.2, 12.6, 12.8], "RPBE": [12.3, 12.7, 12.9], "range": [1.7, 1.5, 1.2], "range_without_RPBE": [1.6, 1.4, 1.1]}}, "backward": {"rev-vdW-DF2_zero_point_change_to_the_top_eV": -0.04, "rev-vdW-DF2_prefactor_over_the_top_at_300_°C_per_s": "3.0e+12", "log10_rate_constant_per_s": {"rev-vdW-DF2": [2.2, 4.0, 5.3], "r²SCAN+rVV10": [0.7, 2.8, 4.2], "optB88-vdW": [2.7, 4.4, 5.6], "RPBE": [0.2, 2.3, 3.9], "range": [2.5, 2.1, 1.7], "range_without_RPBE": [2.0, 1.6, 1.4]}}}, "in_rev-vdW-DF2": {"apart": {"cyclo[C(CH3)(SiI)CHCHCHCH]*": "Si to 2 Si and 1 Zr; C to 1 Si (×2)", "(MeCp)*": "C to 1 Zr; C to 1 Si", "SiI*": "Si to 3 Si and 2 Zr"}, "along_the_path": {"before": {"eV_against_the_top_on_the_structures_mesh": -0.06, "parting_C5–Si6_Å": 2.01, "bonded": "Si to 1 Si and 1 Zr; C to 1 Si; C to 1 Si and 1 Zr"}, "top": {"eV_against_the_top_on_the_structures_mesh": 0.0, "parting_C5–Si6_Å": 2.3, "bonded": "Si to 2 Si and 1 Zr; C to 1 Si; C to 1 Zr"}, "after": {"eV_against_the_top_on_the_structures_mesh": -0.56, "parting_C5–Si6_Å": 3.75, "bonded": "Si to 2 Si and 2 Zr; C to 1 Si; C to 1 Zr"}}, "at_the_top": {"bonds_to_the_slab_Å": {"Si6–Si(s)": [2.35, 2.86], "Si6–Zr(s)": [2.71], "C8–Si(s)": [2.0], "C10–Zr(s)": [2.81]}, "own_bonds_Å": {"C1–C5": 1.51, "C5–Si6": 2.3, "Si6–I7": 2.56, "C5–C8": 1.51, "C8–C10": 1.48, "C10–C12": 1.39, "C5–C14": 1.43, "C12–C14": 1.41}, "bader_charge_e": -0.7, "bader_charges_e": {"C1": 0.03, "C5": -0.19, "Si6": 0.42, "I7": -0.44, "C8": -0.51, "C10": -0.16, "C12": -0.02, "C14": -0.05}, "work_function_eV": {"clean": 4.95, "with_it": 4.2}, "d_band_centre_of_the_bonded_atoms_when_clean_eV": 1.3, "largest_move_of_a_slab_atom_Å": 0.19, "wavenumbers_cm-1": "142i 27 40 71 75 90 111 142 176 197 222 246 275 341 369 534 595 626 765 787 821 848 896 919 950 975 996 1049 1055 1136 1207 1230 1336 1354 1376 1428 1432 1446 2895 2912 2959 2970 3020 3107 3130", "structure_Å": "C1 0.00 0.00 3.18; H2 -0.16 -0.90 3.79; H3 0.24 0.83 3.86; H4 0.87 -0.17 2.54; C5 -1.23 0.37 2.37; Si6 -1.48 -1.55 1.13; I7 -1.89 -3.30 2.94; C8 -1.17 1.58 1.48; H9 -0.34 2.27 1.72; C10 -2.53 2.16 1.54; H11 -2.75 3.21 1.25; C12 -3.34 1.36 2.33; H13 -4.40 1.52 2.52; C14 -2.55 0.33 2.89; H15 -2.91 -0.40 3.62; Zr(s) -0.38 -1.32 -1.34; Si(s) -3.22 -1.68 -0.44; Si(s) -0.01 -3.73 0.00; Si(s) -0.97 1.30 -0.49; Zr(s) -3.34 2.88 -1.06"}}, "run_times": ["a search for a fragment's poses with the learned potential PET-MAD (69 atoms): 708 s on 16 vCPUs (Intel Xeon).", "a search for a step's saddles with the learned potential PET-MAD (69 atoms): 1,064 s on 16 vCPUs (Intel Xeon).", "rev-vdW-DF2 search for a saddle and its ends in our DFT code, with the learned potential PET-MAD choosing the steps, 2 runs (69 atoms): 317 to 520 s each on 16 vCPUs (AMD EPYC).", "rev-vdW-DF2 relaxation of a slab in our DFT code (54 atoms): 18 s on 16 vCPUs (AMD EPYC).", "rev-vdW-DF2 single point on a slab in our DFT code, with a search for lower electronic states, 3 runs (54 to 69 atoms): 10 to 330 s each on 16 vCPUs (AMD EPYC, Intel Xeon).", "r²SCAN+rVV10 single point on a slab in our DFT code, with a search for lower electronic states, 2 runs (54 to 69 atoms): 136 to 227 s each on 16 vCPUs (Intel Xeon).", "optB88-vdW single point on a slab in our DFT code, with a search for lower electronic states, 2 runs (54 to 69 atoms): 35 to 75 s each on 16 vCPUs (AMD EPYC, Intel Xeon).", "RPBE single point on a slab in our DFT code, with a search for lower electronic states, 2 runs (54 to 69 atoms): 27 to 42 s each on 16 vCPUs (Intel Xeon).", "searches for saddles and their ends with a learned potential, and not DFT (69 atoms): 35 s on one shared H100.", "rev-vdW-DF2 force constants of an adsorbate by finite differences in our DFT code, 3 runs (69 atoms): 313 to 490 s each on 16 vCPUs (AMD EPYC, Intel Xeon)."]}